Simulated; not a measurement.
{"formula": "Sr2GeSbAs", "space_group": "P2_1/m", "property": "orbital make-up of the electronic states", "method": {"name": "r²SCAN+rVV10, with Löwdin's projections of the states", "program": "our DFT code", "known_error": "In our tests on 61 crystals, our DFT code and VASP agreed within 0.05 eV on a centre and 1 point on a share nine times in ten, but another choice of orbitals often changes a share by 10 to 60% of itself, and typically moves a centre by 0.1 eV, or by 0.3 for an early metal's d and 0.7 for a metal's p."}, "notes": ["Our DFT code projects the states on free atoms' orbitals, made orthogonal by Löwdin's method, and our own script averages over energy, so counts and shares are approximate.", "A shell's centre is the mean energy of the middle 80% of its filled states, over all its element's atoms, and its marks are the means around their 10% and 90% points. Its count includes its share of the bonds, so a formally empty shell has one too.", "Energies are from the Fermi level, and states are counted down to −17 eV. A shell may have gaps between its marks, so its centre is a mean and needn't be a level. Weight in a distant band can pull a mark far out, and the centre too.", "Densities of states are of both spins, and are converged to about 5%, except beside narrow peaks and in dips. Those at the Fermi level are averaged over about 0.1 eV, so beside a steep edge they take in its tail.", "The rest of the states lies in shells that aren't named, such as most elements' outer s, or in no orbital, as between the atoms. Most metals' empty p shells aren't projected on, so their neighbours' counts and shares take in part of that weight.", "The empty d shell of Sr is projected on for the shares, and not for the counts.", "The d shell of Sr is wide enough to take in part of the neighbours' states, so its weight at the Fermi level can be too high.", "These states are calculated without spin–orbit coupling, which would split Sb 5p."], "caution": "The crystal's structure or ground state is in some doubt; see the notes after the results.", "values": {"filled_shells": {"Ge 4s": {"electrons_per_atom": 1.6, "centre_eV": -8.73, "lower_mark_eV": -11.6, "upper_mark_eV": -3.8}, "Ge 4p": {"electrons_per_atom": 2.9, "centre_eV": null, "lower_mark_eV": null, "upper_mark_eV": -1.2}, "Sb 5s": {"electrons_per_atom": 1.7, "centre_eV": -9.2, "lower_mark_eV": -10.7, "upper_mark_eV": -5.8}, "Sb 5p": {"electrons_per_atom": 4.0, "centre_eV": -2.39, "lower_mark_eV": -4.9, "upper_mark_eV": -0.9}, "As 4s": {"electrons_per_atom": 1.7, "centre_eV": -10.45, "lower_mark_eV": -11.6, "upper_mark_eV": -6.7}, "As 4p": {"electrons_per_atom": 4.5, "centre_eV": -2.23, "lower_mark_eV": -4.3, "upper_mark_eV": -1.0}}, "states_at_the_fermi_level_per_eV_per_atom": 0.12, "mean_states_per_eV_per_atom_in_ranges_from_the_fermi_level": {"−1.5 to 0 eV": 0.44, "−0.3 to 0 eV": 0.14, "0 to 0.3 eV": 0.076, "0 to 1.5 eV": 0.28}, "shares_at_the_fermi_level_percent": {"Sb 5p": 36, "As 4p": 18, "Ge 4p": 15, "Sr 4d": 15, "Ge 4s": 8, "Sb 5s": 3, "the rest": 6}, "states_at_the_fermi_level_per_eV_per_atom_of_its_element": {"Sr 4d": 0.044, "Ge 4s": 0.047, "Ge 4p": 0.089, "Sb 5s": 0.018, "Sb 5p": 0.21, "As 4s": 0.001, "As 4p": 0.11}}, "structure": {"cell": {"a": 7.408, "b": 4.411, "c": 10.077, "beta": 107.03}, "sites": [["Sr", "2e", 0.231, 0.25, 0.4026], ["Sr", "2e", 0.2329, 0.25, -0.0173], ["Ge", "2e", 0.5041, 0.25, 0.8049], ["Sb", "2e", 0.699, 0.25, 0.328], ["As", "2e", 0.8312, 0.25, 0.8106]], "relaxed_in": "r²SCAN+rVV10", "starting_structure": "a calculated one from the Alexandria database"}, "ground_state": {"method": "r²SCAN+rVV10", "program": "our DFT code", "energy_above_hull_meV_per_atom": 103, "magnetic_order": "none"}, "notes_on_the_results": {"notes": ["Part of Ge 4p lies far down, among the s bands, which pull its lower mark down to −8.8 eV, and can pull its centre too, which comes out at −3.44 eV, so neither is given as a value.", "Within 1.5 eV of the Fermi level the density of states, per eV and atom and averaged over about 0.1 eV, is highest (0.93) at the lower end of that range. Within 1.5 eV of the Fermi level it is lowest (0.074) at +0.15 eV.", "The remaining notes are on the crystal's structure and ground state.", "The crystal's relaxation moved far from the starting structure."]}, "run_times": {"this_property": ["Our DFT code, r²SCAN+rVV10 single point with density of states, 2 runs (10 atoms, 160 k-points, 1,050-point k-mesh for the density of states): 54 to 59 s each on 16 vCPUs (AMD EPYC).", "Of these, the runs added for the analysis of the shells (methods run: r²SCAN+rVV10) used 14 vCPU-minutes.", "Of these, the runs added for the analysis of the Fermi level (methods run: r²SCAN+rVV10) used 16 vCPU-minutes.", "A calculation may also rest on runs that weren't added for it."]}}